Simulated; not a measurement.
{"formula": "Sc6WO12", "space_group": "R-3", "property": "point defect", "of": {"defect": "Nb on W's site"}, "method": {"name": "r²SCAN supercell at one k-point, searched from several starting structures in PBEsol, relaxed in VASP, given its energies by single points in our DFT code, corrected for its size, and set against HSE06's band edges", "program": "VASP 6.6.1 for the supercells' structures, with our DFT code for their energies, our DFT code for the band edges and the permittivity, and pydefect 0.10.1 for the correction", "known_error": "Twenty-four acceptors' levels were 0.26 eV from measured ones on average, and mostly too deep; formation energies were 0.5 eV off for Schottky and Frenkel pairs, nearly all in halides, and a like calculation of neutral oxygen vacancies was 0.8 eV off. All those tests but the oxygen vacancies' had VASP's energies for the supercells, and not our DFT code's. The cells weren't relaxed again in our DFT code, which would usually change the energies only slightly."}, "notes": ["Charges from +3 to −1 were calculated, in a supercell of 114 atoms whose images lie 11.1 Å apart. There, at one mean-value k-point, away from Γ, VASP relaxed 13 defect structures with PBEsol, and then, with r²SCAN, the best at each charge that the defect held. A relaxation stops, often at its first step in the second functional, once it is predicted to gain under 4 meV more in the first or 8 meV in the second, and that gain is counted. One that runs out of steps may have up to 50 meV left. The size correction (after Kumagai and Oba) uses a static permittivity of 23 to 34 by axis.", "Where Nb has a partly filled d or f shell, its levels are less sure, since r²SCAN misplaces such a shell.", "This Nb has no valence electron left to give once the defect's charge is −1, so at +1 the further holes are on the host's atoms, some of which may have formed a new bond. Only the nearest neighbours are listed, so longer bonds may be left out. In such a compound of W, HSE06's gap may be too wide as well as too narrow, and the levels' depths err with it. The edges' error also passes into the formation energies of charged states, and of those with a shallow or localised carrier.", "The remaining notes are on the crystal's structure and ground state.", "In a wide-gap oxide of Ti, V, Nb, Ta, Mo or W, the gap in r²SCAN is typically 0 to 15% below the measured edge of absorption, by our tests."], "structure": {"cell": {"a": 9.242, "c": 8.728}, "sites": [["Sc", "18f", 0.0331, 0.2498, 0.639], ["W", "3a", 0, 0, 0], ["O", "18f", 0.0243, 0.1848, 0.8796], ["O", "18f", 0.0242, 0.2169, 0.3945]], "relaxed_in": "r²SCAN", "starting_structure": "a calculated one from the Materials Cloud three-dimensional crystals database, as copied in the data set Massive Atomic Diversity"}, "values": {"host_band_gap_eV": 4.66, "stable_charges": null, "transition_levels": [{"charges": "+1/-1", "above_valence_band_eV": null, "below_conduction_band_eV": null}], "formation_energy_with_fermi_level_at_valence_band_top_eV": {"+1": null, "-1": 2.61}, "formation_energy_with_fermi_level_in_mid_gap_eV": 0.28, "growth_for_these_energies": {"favours_the_defect": "most", "chemical_potentials_from_elements_at_0_K_eV": {"Nb": -7.77, "W": -6.48}, "in_equilibrium_with": ["O₂ gas at 1000 K and 1 bar", "solid Sc₂O₃ from the Materials Project", "solid ScNbO₄ from the Materials Project"]}}, "ground_state": {"method": "r²SCAN", "program": "our DFT code", "energy_above_hull_meV_per_atom": 0, "magnetic_order": "none"}, "notes_on_the_results": {"notes": ["Aligned by the mean electrostatic potential, HSE06's valence-band top lies 0.67 eV below r²SCAN's, and its conduction-band bottom 0.47 eV above r²SCAN's, whose gap is 3.52 eV with the supercell's settings. These values leave out spin–orbit coupling, which narrows the ground state's gap by 0.07 eV. Unless it is said below, a deep level stays put while those edges move, so its depth changes by that edge's shift.", "The formation energies and levels are from single points in our DFT code with r²SCAN, at the same k-point, on the structures that VASP relaxed: the perfect cell's and the defect's at charges of +2, +1 and −1, and also as the trapped hole distorts it. The elements' energies are our DFT code's too, as the chemical potentials are. The structures, the spins, the orbitals that decide which states count and the relaxation that follows a capture are VASP's. So are r²SCAN's own gap and band edges above.", "At a charge of −1, it has 6 O at 2.00 Å, where W had 6 O at 1.92 Å. At a charge of +1, it has 6 O at 1.87 to 2.22 Å, where W had 6 O at 1.92 Å, and lies 0.3 Å off the site, and one O atom has moved 1.3 Å off its site.", "The following capture's numbers are only for information, and aren't settled, since one of its two states is never stable. At a charge of 0 the defect can capture an electron from the conduction-band bottom, which frees 3.87 eV. The atoms then move, by 3.1 amu^½ Å in mass-weighted distance, and give 1.22 eV to phonons, so the emission peaks at 2.66 eV. Of that relaxation, 0.31 eV is the correction for the cell's size, mostly for the ions' polarisation beyond it. The motion and its forces are only those within the cell. By the forces that set off that motion, the phonons' mean energy is 55 meV, and so the Huang–Rhys factor is 22. That makes the band 0.61 eV wide at half its height in the cold, and 0.69 eV at 300 K. The two states' parabolas cross 1.4 eV up, which is the classical barrier to capture without light. Any error in HSE06's gap passes into these energies. This capture is at the level (0/−1), 0.79 eV above the valence-band top and 3.87 eV below the conduction-band bottom. That isn't among the levels above, since the state at a charge of 0 misses being stable by 0.01 eV where it comes nearest. In that state the hole traps itself. 68% of its orbital is on one O, with 7% on another O nearby. The first O's bond to Nb, of 2.00 Å, lengthens by 0.17 Å, and its 3 bonds to Sc, of 2.13 to 2.58 Å, lengthen by between 0.03 and 0.30 Å. The O moves 0.20 Å relative to those neighbours. Stiff modes rule the phonons' mean energy, so the Huang–Rhys factor is a lower bound. The electron is taken from its band's edge, though by this method it first traps itself in this crystal, by 0.81 eV, which would lower the zero-phonon line by as much. In our tests in GaN, this method's emission peaks were 0.15 to 0.9 eV too low.", "A state at a charge of +2 isn't counted, since this method can't put a further, loosely held hole on the same footing as the trapped first one.", "With the Fermi level at the valence-band top, the formation energy is 1.83 eV at a charge of 0. By these runs that charge is never stable.", "O₂ is taken as no richer than at 1000 K and 1 bar, and all else is at 0 K. With the Fermi level less than 2.05 eV below the conduction-band bottom its energy is below zero, so it would form until it had pushed the Fermi level back.", "With two or more holes, this defect may have a lower structure than the search found, since two O atoms can then bond, and not every pair was tried. So the values that this is likeliest to change aren't given, and the others are for the structures that were found."]}, "run_times": {"this_property": ["Our DFT code, HSE06 single point with band energies (19 atoms, 3×3×3 k-mesh, bands at 6 k-points): 71 s on 16 vCPUs (AMD EPYC).", "Our DFT code, r²SCAN single point with band energies, 2 runs (19 atoms, 100 k-points): 12 s (bands at 4 k-points) and 18 s (bands at 16 k-points) on 4 vCPUs.", "Our DFT code, r²SCAN DFPT Γ-point phonons, permittivity and Born charges with their ground state (19 atoms, 54 k-points, further k-points of its own for the field's response): 31 s on 16 vCPUs (AMD EPYC).", "pydefect, finite-size charge corrections, 18 runs: 2 to 6 s each on 4 vCPUs, summing to 61 s.", "Our DFT code, r²SCAN single point, 5 runs (114 atoms, 1 k-point): from 23 s to 2.2 min (spin-polarised, charged cell) on 4 vCPUs (Intel Xeon), summing to 5.5 min.", "Its runs, timed or not, include those on the perfect crystal, and any on an element, but not those behind its hull of competing phases."]}}